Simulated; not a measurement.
{"formula": "La2AlGe3", "space_group": "Imm2", "property": "optical response and colour of a metal", "method": {"name": "r²SCAN", "program": "dft", "known_error": "In our tests on 21 metals, its reflectance near 633 nm missed the measured one by 4 percentage points in the median, but by 19 to 28 in copper, TiN and AuAl₂, and in an earlier test by 38 in VN."}, "notes": ["The spectrum is that of independent particles, without local fields or spin–orbit coupling. The free electrons' damping isn't calculated, but taken as 0.1 eV. The transitions between bands are smeared by 0.1 eV, and their lifetimes, which would smooth peaks and dips, are left out.", "A reflectance is a flat surface's at normal incidence, and the colour is that of its mirror reflection in daylight. They and ε are means over polarisations. The film is free-standing and has that mean ε, and the sunlight is AM1.5G. The sphere is far smaller than the wavelength, and a value for a range is a mean over photon energy. The dip is the lowest clear local minimum from 390 to 750 nm, and its place is only rough.", "r²SCAN misplaces the f levels of La, so the transitions from or to them are unreliable.", "The lowest plasmon is taken as the first energy at which ε₁ rises through zero with an ε₂ under 2, or under 5 if that zero is sharp. The strongest peak of energy loss can lie far higher. Over 8 eV ε₁ often grazes zero, so the plasmon can be many eV wide, and another zero could have counted. Its energy hasn't been tested against measurement."], "caution": "The crystal's structure or ground state is in some doubt; see the notes after the results.", "structure": {"cell": {"a": 4.358, "b": 4.547, "c": 14.499}, "sites": [["La", "2a", 0, 0, 0], ["La", "2b", 0, 0.5, 0.2437], ["Al", "2a", 0, 0, 0.4138], ["Ge", "2a", 0, 0, 0.5822], ["Ge", "2b", 0, 0.5, 0.6616], ["Ge", "2b", 0, 0.5, 0.831]], "relaxed_in": "r²SCAN", "starting_structure": "a calculated one from the Materials Project"}, "values": {"unscreened_plasma_energy_of_free_electrons_eV": 3.63, "least_unscreened_plasma_energy_over_polarisations_eV": 3.07, "polarisation_of_plasmon_and_onset": "along b", "lowest_plasmon_eV": 13.92, "interband_onset_eV": null, "reflectance_percent": {"450 nm": 45, "550 nm": 44, "633 nm": 50, "650 nm": 52}, "permittivity_at_633_nm": {"ε1": -1.4, "ε2": 14}, "dip_in_reflectance": {"wavelength_nm": 530, "reflectance_percent": 44}, "interband_ε2": {"0.5 eV": 63, "0.75 eV": 40, "1 eV": 39, "1.25 eV": 26, "1.5 eV": 23, "2 eV": 14, "3 eV": 16, "5 eV": 10}, "plasmonic_quality_−ε1/ε2_at_633_nm": 0.09, "colour_CIELAB": {"L*": 73, "a*": 4, "b*": 0, "C*": 4}, "sunlight_absorbed_by_an_opaque_piece_percent": 44, "daylight_through_a_10_nm_film_percent": 32, "width_of_hyperbolic_range_eV": 0.0, "absorption_of_a_small_sphere_in_water_um2_per_um3": {"400 to 700 nm": 16, "700 to 1350 nm": 5.9}, "mean_interband_ε2_from_800_to_2500_nm": 35}, "ground_state": {"method": "r²SCAN", "program": "dft", "energy_above_hull_meV_per_atom": 23, "magnetic_order": "none"}, "notes_on_the_results": {"notes": ["The free electrons' plasma energy is 3.63 eV (3.1 along a, 4.2 along b and 3.5 along c). The plasmon is given for light polarised along b, where the crystal conducts best. That polarisation's ε₁ first rises through zero at 2.22 eV, but with an ε₂ of 14 that is too damped to count as a plasmon. The lowest zero that is sharp, or has little loss, is the plasmon at 13.92 eV.", "Up to 8 eV, the mean ε₂ of the transitions between bands has a local peak of 16 at 3.1 eV. For light polarised along b, the ε₂ of the transitions between bands is already over 1 at 0.3 eV, the lowest energy that is looked at, so no onset is given. A clear window, in which it stays under 1 just above the plasmon, is looked for only where the plasmon lies under 5 eV.", "At 633 nm, by axis, ε is 0.53 + 14i along a, −3.2 + 15i along b and −1.4 + 14i along c. Depending on the polarisation, it reflects 47% along a, 54% along b and 50% along c, a contrast of 7 points.", "The absorption of a small sphere of it in water has no strong, clear peak between 0.5 and 5 eV, but rises to 52 μm² per μm³ by 5 eV. The sphere's plasmon needs ε₁ near −3.5 and a small ε₂.", "From 3.00 eV to 3.45 eV, ε₁ is negative for one polarisation and positive for another, and that is the widest of several such stretches. But to count as hyperbolic it has to be larger in size than ε₂ in both, and no such range is 0.05 eV wide. Within that stretch it comes nearest at 3.19 eV, where ε is 2.8 + 15i along a, −1.4 + 13i along b and −3.3 + 18i along c.", "The remaining notes are on the crystal's structure and ground state.", "Another structure of this formula, one built by analogy in space group Pnma, lies 17 meV per atom below the crystal."]}, "run_times": {"this_property": ["r²SCAN single point with independent-particle optics (6 atoms, 392 k-points, 196-point k-mesh for the optics, 100 bands, k·p interpolation between the k-points): 63 s on 4 vCPUs (AMD EPYC)."]}}